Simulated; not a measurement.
{"formula": "Mg3Au", "space_group": "P6_3/mmc", "property": "Raman spectrum", "method": {"name": "harmonic modes at Γ, from force constants by perturbation theory in r²SCAN", "program": "The DFT code, with our own scripts for the modes and their symmetries", "known_error": "In our tests on 8 metals, half of 23 measured Raman lines were met within 2.1%, but three were 13 to 15% off."}, "notes": ["The lines' areas aren't calculated.", "The k-points can move a metal's low modes far: in our tests a denser mesh raised one by half in one metal, and made a large imaginary one real in another.", "The values leave out spin–orbit coupling.", "The remaining notes are on the crystal's structure and ground state.", "A real form can lie above another if it is made at high pressure or temperature. DFT can also misrank two forms, as r²SCAN puts rutile above anatase, and hcp Co above bcc."], "caution": "Some of these results are doubtful; see the notes after them.", "structure": {"cell": {"a": 4.675, "c": 8.461}, "sites": [["Mg", "2b", 0, 0, 0.25], ["Mg", "4f", "1/3", "2/3", 0.5771], ["Au", "2c", "1/3", "2/3", 0.25]], "relaxed_in": "r²SCAN", "starting_structure": "a calculated one from the Materials Project"}, "values": {"lines_allowed_by_symmetry": 5, "strongest_line_cm-1": null, "strongest_line_percent_of_area": null, "strongest_line_efficiency_1e-9_per_cm_per_sr": null, "total_efficiency_1e-9_per_cm_per_sr": null, "lines": [{"frequency_cm-1": 55, "symmetry": "E2g", "kinetic_energy_and_motion": "Au 94%"}, {"frequency_cm-1": 212, "symmetry": "E2g", "kinetic_energy_and_motion": "Mg 96%"}, {"frequency_cm-1": 235, "symmetry": "E1g", "kinetic_energy_and_motion": "Mg 100%"}, {"frequency_cm-1": 293, "symmetry": "A1g", "kinetic_energy_and_motion": "Mg 100%"}, {"frequency_cm-1": 295, "symmetry": "E2g", "kinetic_energy_and_motion": "Mg 98%"}], "optical_modes_by_where_symmetry_allows_them": {"Raman": "A1g + E1g + 3E2g", "infrared": "2A2u + 2E1u", "neither Raman nor infrared": "3B1g + B2u + E2u"}}, "ground_state": {"method": "r²SCAN", "program": "dft", "energy_above_hull_meV_per_atom": 19, "magnetic_order": "none"}, "notes_on_the_results": {"notes": ["In r²SCAN the crystal has no gap, so any laser would be in resonance.", "Its harmonic spectrum, by frozen waves, has a mode of 78i cm⁻¹ at K, so the crystal may distort at 0 K, and all of this is for the undistorted structure.", "The remaining notes are on the crystal's structure and ground state.", "The crystal lies 19 meV per atom above another structure of this formula, a measured one (COD 1510235) in space group P-3c1."]}, "run_times": {"this_property": ["r²SCAN DFPT Γ-point phonons with their ground state (8 atoms, 726 k-points): 4.4 min on 16 vCPUs (Intel Xeon)."]}}